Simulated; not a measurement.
{"formula": "MgGe(SO4)3", "space_group": "R3c", "property": "electric field gradients and quadrupole couplings", "method": {"name": "r²SCAN", "program": "dft", "known_error": "In our tests on 74 crystals, 83 quadrupole couplings of various elements lay typically 10% from the measured ones, and within 25% four times in five, though small ones can be far off."}, "notes": ["The gradients are for atoms at rest. Vzz is the tensor's principal value of largest size. A coupling is the size of eQVzz/h, for the isotope's tabulated quadrupole moment Q (Stone, IAEA, INDC(NDS)-0833, 2021). A site's number counts its element's sites in the structure's order.", "The remaining notes are on the crystal's structure and ground state.", "The gap in r²SCAN is typically 20 to 30% too narrow, by our tests."], "caution": "The crystal's structure or ground state is in some doubt; see the notes after the results.", "values": {"sites": {"Mg": {"Vzz_1e21_V_per_m2": 0.033, "asymmetry": 0.0, "Vzz_axis": "along c", "isotope": "25Mg", "quadrupole_coupling_size_MHz": 0.159, "highest_NQR_line_MHz": 0.048}, "Ge": {"Vzz_1e21_V_per_m2": -0.92, "asymmetry": 0.0, "isotope": "73Ge", "quadrupole_coupling_size_MHz": 4.35, "highest_NQR_line_MHz": 0.724}, "S": {"Vzz_1e21_V_per_m2": -4.42, "asymmetry": 0.35, "isotope": "33S", "quadrupole_coupling_size_MHz": 7.42, "highest_NQR_line_MHz": 3.79}, "O1": {"Vzz_1e21_V_per_m2": 13.1, "asymmetry": 0.15, "isotope": "17O", "quadrupole_coupling_size_MHz": 8.13, "highest_NQR_line_MHz": 2.43}, "O2": {"Vzz_1e21_V_per_m2": 16.9, "asymmetry": 0.33, "isotope": "17O", "quadrupole_coupling_size_MHz": 10.4, "highest_NQR_line_MHz": 3.07}, "O3": {"Vzz_1e21_V_per_m2": 13.7, "asymmetry": 0.23, "isotope": "17O", "quadrupole_coupling_size_MHz": 8.51, "highest_NQR_line_MHz": 2.53}, "O4": {"Vzz_1e21_V_per_m2": 17.0, "asymmetry": 0.35, "isotope": "17O", "quadrupole_coupling_size_MHz": 10.5, "highest_NQR_line_MHz": 3.08}}}, "structure": {"cell": {"a": 8.139, "c": 22.682}, "sites": [["Mg", "6a", 0, 0, 0.0018], ["Ge", "6a", 0, 0, 0.2024], ["S", "18b", 0.0625, 0.3688, 0.2724], ["O", "18b", 0.0537, 0.2137, 0.5592], ["O", "18b", 0.0902, 0.207, 0.2543], ["O", "18b", 0.1009, 0.463, 0.6242], ["O", "18b", 0.1988, 0.4431, 0.3247]], "relaxed_in": "r²SCAN", "starting_structure": "a calculated one from the Materials Project"}, "ground_state": {"method": "r²SCAN", "program": "dft", "energy_above_hull_meV_per_atom": 3, "magnetic_order": "none"}, "notes_on_the_results": {"notes": ["The remaining notes are on the crystal's structure and ground state.", "The crystal's relaxation moved far from the starting structure."]}, "run_times": {"this_property": ["r²SCAN single point with electric field gradients (34 atoms, 108 k-points): 11 s on 16 vCPUs (AMD EPYC)."]}}